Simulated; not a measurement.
{"formula": "Ti4MnBi2", "space_group": "I4/mcm", "property": "magnetocrystalline anisotropy and orbital moments", "method": {"name": "r²SCAN with spin–orbit coupling, in the projected form, by second variation, summed by tetrahedra", "program": "dft", "known_error": "On 20 ferromagnetic metals in our tests, given their measured structures and orders, it had the measured easy direction for 16 and the anisotropy constant within a factor of two for 10, but another order can reverse its sign. r²SCAN has no unique form for spins that can tilt. On 60 random magnets with small cells, in the DFT code but with smearing, older PAW data and coarser k-meshes, the spin–orbit part in its multicollinear form, which we trust less, differed from the projected form's by a median of 21%, and had the other sign for 6. In the projected form, second variation came within 10% of self-consistent runs for 56 of the 58 of those that had both."}, "notes": ["With so heavy an element, second variation can be a third off a self-consistent result.", "The anisotropy is for 0 K, and includes the dipolar energy. We haven't tested the orbital moments against measurements.", "The remaining notes are on the crystal's structure and ground state.", "r²SCAN can give a metal moments that are too large, or that the real one lacks, and can choose the wrong order."], "structure": {"cell": {"a": 10.556, "c": 5.031}, "sites": [["Ti", "16k", 0.0821, 0.1966, 0], ["Mn", "4a", 0, 0, 0.25], ["Bi", "8h", 0.1409, 0.6409, 0]], "relaxed_in": "r²SCAN", "starting_structure": "a calculated one from the Materials Project"}, "values": {"anisotropy_constant_MJ_per_m3": -1.4, "anisotropy_energy_meV_per_magnetic_atom": -1.2, "easy_plane_at_right_angles_to": "c", "direction_is_clear_of_the_k_point_error": true, "spin_magnetisation_T": 0.08, "orbital_moments_μB": {"spins along c": {"Ti": -0.014, "Mn": 0.016, "Bi": 0.011}, "spins along a": {"Ti": -0.016, "Mn": 0.01, "Bi": 0.015}}}, "ground_state": {"method": "r²SCAN", "program": "dft", "energy_above_hull_meV_per_atom": 0, "magnetic_order": "ferrimagnetic"}, "notes_on_the_results": {"notes": ["Spin–orbit coupling is added to the collinear state by second variation. In r²SCAN the spin moments within atomic spheres are Ti 0.63, Mn −2.35, Bi −0.06 μB. The magnetic atoms are taken to be those of Mn.", "The spins lie in the plane at right angles to c. Along c they cost 1.22 meV per magnetic atom more, so K = −1.40 MJ/m³, to within about 0.24 from the k-points and how they are summed.", "In meV per magnetic atom, the energy along a less that along c is made of −0.89 from spin–orbit coupling in second variation with smearing, −0.41 from removing the smearing and +0.08 from the dipolar fields between the atoms (without a sample's shape). Half the change in each element's spin–orbit energy is Ti −0.02, Mn +0.01, Bi −0.63. That splits what two elements cause together equally between them, and would add up to the first part if second order were exact.", "Orbital moments are means over a site's atoms, projected on orthogonalised (Löwdin) atomic orbitals, in second variation, and positive where parallel to the atom's spin.", "The anisotropy field 2|K|/M would be 43.2 T, but no field, magnetic hardness or energy product is given as a value where μ₀M is under 0.2 T.", "The dipolar part is summed over the spin density of the run without spin–orbit coupling. It leaves out each atom's field on itself, taking an atom to be all the points that lie nearest to it.", "In its projected form, r²SCAN sees the spin density only along the direction that is being tested, so a tilt of the spins away from that direction has no exchange field.", "The finest k-mesh has 5,184 points. The directions' energies are summed on it by tetrahedra, which have no smearing but converge more slowly with the k-mesh. The density, the spin and orbital moments and the elements' shares have a Gaussian smearing of 0.1 eV. The PAW data and the cutoff, of 528 eV, are the defaults of the DFT code."]}, "run_times": {"this_property": ["r²SCAN single point (14 atoms, 192 k-points, spin-polarised): 48 s on 8 vCPUs (Intel Xeon).", "NumPy and SciPy, dipolar sum over the spin density: 8 s on 8 vCPUs (Intel Xeon).", "r²SCAN single point with force-theorem magnetic anisotropy, continued from the converged state, 2 runs (14 atoms, 192 k-points, spin-polarised): 6.1 min (1,536-point k-mesh for the non-self-consistent bands) and 10 min (5,184-point k-mesh for the non-self-consistent bands) on 8 vCPUs (Intel Xeon).", "Together these used 2.3 vCPU-hours."]}}